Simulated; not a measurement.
{"formula": "KN2", "space_group": "C2/m", "property": "band gap", "method": {"name": "HSE06, without phonons or spin–orbit coupling", "program": "dft", "known_error": "We have no test on such magnets, and in our tests on 44 magnetic insulators of 3d metals HSE06 missed the measured gap by 0.7 eV on average."}, "notes": ["Whether the gap is direct is judged in the zone of the magnetic cell, which is twice as large as the crystal's primitive cell and folds its bands.", "The remaining notes are on the crystal's structure and ground state.", "The crystal's structure is within 0.1 Å of space group Immm.", "r²SCAN makes azides too stable beside N₂. So an azide can seem stable though the real one would release energy by giving off N₂."], "caution": "The crystal's structure or ground state is in some doubt; see the notes after the results.", "structure": {"cell": {"a": 7.891, "b": 3.865, "c": 4.332, "beta": 122.95}, "sites": [["K", "2a", 0, 0, 0], ["N", "4i", 0.4118, 0, 0.4116]], "relaxed_in": "r²SCAN", "starting_structure": "a calculated one from the Alexandria database"}, "values": {"band_gap_eV": 0.72, "gap_type": "indirect", "least_direct_gap_eV": 1.42, "sizes_of_the_largest_moments_within_atomic_spheres_μB": {"N": 0.14}}, "ground_state": {"method": "r²SCAN", "program": "dft", "energy_above_hull_meV_per_atom": 0, "band_gap_eV": 0.0, "magnetic_order": "antiferromagnetic"}, "notes_on_the_results": {"notes": ["The structure was relaxed as a metal's, since r²SCAN leaves it no gap.", "The remaining notes are on the crystal's structure and ground state.", "The crystal's relaxation began in space group I4/mmm with 3 atoms in the primitive cell, and didn't keep that symmetry.", "Only some starts reach its moments, and DFT often gives such a metal moments that the real one lacks, so this one's may not be real."]}, "run_times": {"this_property": ["HSE06 single point with band energies, 2 runs (6 atoms, 147 k-points, spin-polarised): 23 s (bands at 7 k-points) and 33 s (bands at 8 k-points) on 16 vCPUs (Intel Xeon)."]}}